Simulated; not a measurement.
{"series": "A molecule breaks one of a surface atom's bonds (the etchant: H₂O; the proton's relay: H₂O; the surface: Ge(110), with one H on each top Ge atom; the site: 1; the atom's end groups: H; the atom's bonds to the solid: 3; the kind of bond: one to the solid)", "what_changes": "the bond", "about": "These values are gathered from the members' own records, and the series may have further members that aren't given here. A pair of members is compared in the methods that have both. The methods disagree on it if two put it in opposite orders, each by more than any stated margin, and it's otherwise too close to tell if one is within that margin. Signs are counted likewise. A percentage is null where the mean size is within the margin. Agreement between methods doesn't show that they're right.", "quantities": [{"quantity": "the barrier from the lowest earlier minimum on the surface to the saddle, in eV", "methods_and_checks": ["Plane-wave PAW DFT on slabs in VASP 6.6.1, with no zero-point terms. A learned potential proposed the structures, r²SCAN+rVV10 converged them, and any other method is a single point on those. Where 17 saddles from the same search were set against experiments, mostly for small molecules on silicon and metals, r²SCAN+rVV10's energy from the gas was off by 0.38 eV on average (70% of their mean size), and too low in 16. Against seven measured activation energies of eliminations from silanes, halodisilanes and germanes in the gas, r²SCAN+rVV10 with zero-point terms was off by 0.18 eV on average (8%), and missed our mark on the changes between like reactions (0.28 eV off, or about 100% of their mean size). On those molecules ωB97M-V (7%) and CCSD(T) (5%) met our marks. The highest step of one atom's removal didn't predict the measured activation energies of eight whole etches of Si and SiO₂, and missed our mark. Three of those, all by halogens or their atoms, had a stage for which no path to a stable product was found, and the other five were off by 0.8 eV on average (about 80%). These checks, and any counts of repeated searches, are from calculations in our DFT code, another code. The quickest 26 of 28 steps that were searched afresh in both codes had the same sort of outcome, though in one a search found only a part of the path. Their r²SCAN+rVV10 barriers and other energies differed by a mean 0.018 eV (under 2%), and by at most 0.05 eV but for two reaction energies (0.13 and 0.28 eV), whose searches probably found different products. The other 2 weren't compared. RPBE has no dispersion term, so can put a state that dispersion binds, as it does a large adsorbed molecule, far too high. The methods' agreement is therefore also counted without it. A value “on a cluster” is a hybrid's on the slab, corrected to the named method on a cluster that is cut from it, and so isn't independent of that hybrid's."], "members": [{"member": "to *Ge (a back bond)", "r²SCAN+rVV10": 1.74, "HSE06-D3(BJ)": 1.93, "rev-vdW-DF2": 1.58, "RPBE": 1.99, "ωB97M-V on a cluster": 2.02}, {"member": "to *GeH (a chain bond)", "r²SCAN+rVV10": 1.97, "HSE06-D3(BJ)": 2.11, "rev-vdW-DF2": 1.9, "RPBE": 2.4, "ωB97M-V on a cluster": 2.23}], "agreement": {"margin": 0.03, "all methods but RPBE and ωB97M-V on a cluster": {"on_each_member's_sign": {"agree": 2, "disagree": 0}, "on_each_pair's_order": {"agree": 1, "disagree": 0}}, "all methods": {"on_each_member's_sign": {"agree": 2, "disagree": 0}, "on_each_pair's_order": {"agree": 1, "disagree": 0}}, "HSE06-D3(BJ) against r²SCAN+rVV10": {"on_each_member's_sign": {"agree": 2, "disagree": 0}, "on_each_pair's_order": {"agree": 1, "disagree": 0}, "mean_difference": 0.165, "mean_absolute_difference_as_percent_of_the_mean_size": 8.9, "mean_absolute_difference_in_changes_between_members_as_percent_of_their_mean_size": 21.7}, "rev-vdW-DF2 against r²SCAN+rVV10": {"on_each_member's_sign": {"agree": 2, "disagree": 0}, "on_each_pair's_order": {"agree": 1, "disagree": 0}, "mean_difference": -0.115, "mean_absolute_difference_as_percent_of_the_mean_size": 6.2, "mean_absolute_difference_in_changes_between_members_as_percent_of_their_mean_size": 39.1}, "RPBE against r²SCAN+rVV10": {"on_each_member's_sign": {"agree": 2, "disagree": 0}, "on_each_pair's_order": {"agree": 1, "disagree": 0}, "mean_difference": 0.34, "mean_absolute_difference_as_percent_of_the_mean_size": 18.3, "mean_absolute_difference_in_changes_between_members_as_percent_of_their_mean_size": 78.3}, "ωB97M-V on a cluster against r²SCAN+rVV10": {"on_each_member's_sign": {"agree": 2, "disagree": 0}, "on_each_pair's_order": {"agree": 1, "disagree": 0}, "mean_difference": 0.27, "mean_absolute_difference_as_percent_of_the_mean_size": 14.6, "mean_absolute_difference_in_changes_between_members_as_percent_of_their_mean_size": 8.7}}}, {"quantity": "the largest rise on the whole way from the reactants to the products, any desorption included, in eV", "methods_and_checks": ["Plane-wave PAW DFT on slabs in VASP 6.6.1, with no zero-point terms. A learned potential proposed the structures, r²SCAN+rVV10 converged them, and any other method is a single point on those. Where 17 saddles from the same search were set against experiments, mostly for small molecules on silicon and metals, r²SCAN+rVV10's energy from the gas was off by 0.38 eV on average (70% of their mean size), and too low in 16. Against seven measured activation energies of eliminations from silanes, halodisilanes and germanes in the gas, r²SCAN+rVV10 with zero-point terms was off by 0.18 eV on average (8%), and missed our mark on the changes between like reactions (0.28 eV off, or about 100% of their mean size). On those molecules ωB97M-V (7%) and CCSD(T) (5%) met our marks. The highest step of one atom's removal didn't predict the measured activation energies of eight whole etches of Si and SiO₂, and missed our mark. Three of those, all by halogens or their atoms, had a stage for which no path to a stable product was found, and the other five were off by 0.8 eV on average (about 80%). These checks, and any counts of repeated searches, are from calculations in our DFT code, another code. The quickest 26 of 28 steps that were searched afresh in both codes had the same sort of outcome, though in one a search found only a part of the path. Their r²SCAN+rVV10 barriers and other energies differed by a mean 0.018 eV (under 2%), and by at most 0.05 eV but for two reaction energies (0.13 and 0.28 eV), whose searches probably found different products. The other 2 weren't compared. RPBE has no dispersion term, so can put a state that dispersion binds, as it does a large adsorbed molecule, far too high. The methods' agreement is therefore also counted without it. A value “on a cluster” is a hybrid's on the slab, corrected to the named method on a cluster that is cut from it, and so isn't independent of that hybrid's."], "members": [{"member": "to *Ge (a back bond)", "r²SCAN+rVV10": 1.74, "HSE06-D3(BJ)": 1.93, "rev-vdW-DF2": 1.58, "RPBE": 1.99, "ωB97M-V on a cluster": 2.02}, {"member": "to *GeH (a chain bond)", "r²SCAN+rVV10": 1.97, "HSE06-D3(BJ)": 2.11, "rev-vdW-DF2": 1.9, "RPBE": 2.4, "ωB97M-V on a cluster": 2.23}], "agreement": {"margin": 0.03, "all methods but RPBE and ωB97M-V on a cluster": {"on_each_member's_sign": {"agree": 2, "disagree": 0}, "on_each_pair's_order": {"agree": 1, "disagree": 0}}, "all methods": {"on_each_member's_sign": {"agree": 2, "disagree": 0}, "on_each_pair's_order": {"agree": 1, "disagree": 0}}, "HSE06-D3(BJ) against r²SCAN+rVV10": {"on_each_member's_sign": {"agree": 2, "disagree": 0}, "on_each_pair's_order": {"agree": 1, "disagree": 0}, "mean_difference": 0.165, "mean_absolute_difference_as_percent_of_the_mean_size": 8.9, "mean_absolute_difference_in_changes_between_members_as_percent_of_their_mean_size": 21.7}, "rev-vdW-DF2 against r²SCAN+rVV10": {"on_each_member's_sign": {"agree": 2, "disagree": 0}, "on_each_pair's_order": {"agree": 1, "disagree": 0}, "mean_difference": -0.115, "mean_absolute_difference_as_percent_of_the_mean_size": 6.2, "mean_absolute_difference_in_changes_between_members_as_percent_of_their_mean_size": 39.1}, "RPBE against r²SCAN+rVV10": {"on_each_member's_sign": {"agree": 2, "disagree": 0}, "on_each_pair's_order": {"agree": 1, "disagree": 0}, "mean_difference": 0.34, "mean_absolute_difference_as_percent_of_the_mean_size": 18.3, "mean_absolute_difference_in_changes_between_members_as_percent_of_their_mean_size": 78.3}, "ωB97M-V on a cluster against r²SCAN+rVV10": {"on_each_member's_sign": {"agree": 2, "disagree": 0}, "on_each_pair's_order": {"agree": 1, "disagree": 0}, "mean_difference": 0.27, "mean_absolute_difference_as_percent_of_the_mean_size": 14.6, "mean_absolute_difference_in_changes_between_members_as_percent_of_their_mean_size": 8.7}}}, {"quantity": "the saddle's energy from the gas, in eV", "methods_and_checks": ["Plane-wave PAW DFT on slabs in VASP 6.6.1, with no zero-point terms. A learned potential proposed the structures, r²SCAN+rVV10 converged them, and any other method is a single point on those. Where 17 saddles from the same search were set against experiments, mostly for small molecules on silicon and metals, r²SCAN+rVV10's energy from the gas was off by 0.38 eV on average (70% of their mean size), and too low in 16. Against seven measured activation energies of eliminations from silanes, halodisilanes and germanes in the gas, r²SCAN+rVV10 with zero-point terms was off by 0.18 eV on average (8%), and missed our mark on the changes between like reactions (0.28 eV off, or about 100% of their mean size). On those molecules ωB97M-V (7%) and CCSD(T) (5%) met our marks. The highest step of one atom's removal didn't predict the measured activation energies of eight whole etches of Si and SiO₂, and missed our mark. Three of those, all by halogens or their atoms, had a stage for which no path to a stable product was found, and the other five were off by 0.8 eV on average (about 80%). These checks, and any counts of repeated searches, are from calculations in our DFT code, another code. The quickest 26 of 28 steps that were searched afresh in both codes had the same sort of outcome, though in one a search found only a part of the path. Their r²SCAN+rVV10 barriers and other energies differed by a mean 0.018 eV (under 2%), and by at most 0.05 eV but for two reaction energies (0.13 and 0.28 eV), whose searches probably found different products. The other 2 weren't compared. RPBE has no dispersion term, so can put a state that dispersion binds, as it does a large adsorbed molecule, far too high. The methods' agreement is therefore also counted without it. A value “on a cluster” is a hybrid's on the slab, corrected to the named method on a cluster that is cut from it, and so isn't independent of that hybrid's."], "members": [{"member": "to *Ge (a back bond)", "r²SCAN+rVV10": 1.19, "HSE06-D3(BJ)": 1.44, "rev-vdW-DF2": 1.09, "RPBE": 1.9, "ωB97M-V on a cluster": 1.54}, {"member": "to *GeH (a chain bond)", "r²SCAN+rVV10": 1.44, "HSE06-D3(BJ)": 1.62, "rev-vdW-DF2": 1.42, "RPBE": 2.31, "ωB97M-V on a cluster": 1.74}], "agreement": {"margin": 0.03, "all methods but RPBE and ωB97M-V on a cluster": {"on_each_member's_sign": {"agree": 2, "disagree": 0}, "on_each_pair's_order": {"agree": 1, "disagree": 0}}, "all methods": {"on_each_member's_sign": {"agree": 2, "disagree": 0}, "on_each_pair's_order": {"agree": 1, "disagree": 0}}, "HSE06-D3(BJ) against r²SCAN+rVV10": {"on_each_member's_sign": {"agree": 2, "disagree": 0}, "on_each_pair's_order": {"agree": 1, "disagree": 0}, "mean_difference": 0.215, "mean_absolute_difference_as_percent_of_the_mean_size": 16.3, "mean_absolute_difference_in_changes_between_members_as_percent_of_their_mean_size": 28.0}, "rev-vdW-DF2 against r²SCAN+rVV10": {"on_each_member's_sign": {"agree": 2, "disagree": 0}, "on_each_pair's_order": {"agree": 1, "disagree": 0}, "mean_difference": -0.06, "mean_absolute_difference_as_percent_of_the_mean_size": 4.6, "mean_absolute_difference_in_changes_between_members_as_percent_of_their_mean_size": 32.0}, "RPBE against r²SCAN+rVV10": {"on_each_member's_sign": {"agree": 2, "disagree": 0}, "on_each_pair's_order": {"agree": 1, "disagree": 0}, "mean_difference": 0.79, "mean_absolute_difference_as_percent_of_the_mean_size": 60.1, "mean_absolute_difference_in_changes_between_members_as_percent_of_their_mean_size": 64.0}, "ωB97M-V on a cluster against r²SCAN+rVV10": {"on_each_member's_sign": {"agree": 2, "disagree": 0}, "on_each_pair's_order": {"agree": 1, "disagree": 0}, "mean_difference": 0.325, "mean_absolute_difference_as_percent_of_the_mean_size": 24.7, "mean_absolute_difference_in_changes_between_members_as_percent_of_their_mean_size": 20.0}}}, {"quantity": "the adsorption energy, in eV", "methods_and_checks": ["Plane-wave PAW DFT on slabs in VASP 6.6.1, with no zero-point terms. A learned potential proposed the structures, r²SCAN+rVV10 converged them, and any other method is a single point on those. Where 17 saddles from the same search were set against experiments, mostly for small molecules on silicon and metals, r²SCAN+rVV10's energy from the gas was off by 0.38 eV on average (70% of their mean size), and too low in 16. Against seven measured activation energies of eliminations from silanes, halodisilanes and germanes in the gas, r²SCAN+rVV10 with zero-point terms was off by 0.18 eV on average (8%), and missed our mark on the changes between like reactions (0.28 eV off, or about 100% of their mean size). On those molecules ωB97M-V (7%) and CCSD(T) (5%) met our marks. The highest step of one atom's removal didn't predict the measured activation energies of eight whole etches of Si and SiO₂, and missed our mark. Three of those, all by halogens or their atoms, had a stage for which no path to a stable product was found, and the other five were off by 0.8 eV on average (about 80%). These checks, and any counts of repeated searches, are from calculations in our DFT code, another code. The quickest 26 of 28 steps that were searched afresh in both codes had the same sort of outcome, though in one a search found only a part of the path. Their r²SCAN+rVV10 barriers and other energies differed by a mean 0.018 eV (under 2%), and by at most 0.05 eV but for two reaction energies (0.13 and 0.28 eV), whose searches probably found different products. The other 2 weren't compared. RPBE has no dispersion term, so can put a state that dispersion binds, as it does a large adsorbed molecule, far too high. The methods' agreement is therefore also counted without it. A value “on a cluster” is a hybrid's on the slab, corrected to the named method on a cluster that is cut from it, and so isn't independent of that hybrid's."], "members": [{"member": "to *Ge (a back bond)", "r²SCAN+rVV10": -0.54, "HSE06-D3(BJ)": -0.5, "rev-vdW-DF2": -0.5, "RPBE": -0.09, "ωB97M-V on a cluster": -0.49}, {"member": "to *GeH (a chain bond)", "r²SCAN+rVV10": -0.54, "HSE06-D3(BJ)": -0.49, "rev-vdW-DF2": -0.48, "RPBE": -0.08, "ωB97M-V on a cluster": -0.49}], "agreement": {"margin": 0.03, "all methods but RPBE and ωB97M-V on a cluster": {"on_each_member's_sign": {"agree": 2, "disagree": 0}, "on_each_pair's_order": {"agree": 0, "disagree": 0, "too_close_to_tell": 1}}, "all methods": {"on_each_member's_sign": {"agree": 2, "disagree": 0}, "on_each_pair's_order": {"agree": 0, "disagree": 0, "too_close_to_tell": 1}}, "HSE06-D3(BJ) against r²SCAN+rVV10": {"on_each_member's_sign": {"agree": 2, "disagree": 0}, "on_each_pair's_order": {"agree": 0, "disagree": 0, "too_close_to_tell": 1}, "mean_difference": 0.045, "mean_absolute_difference_as_percent_of_the_mean_size": 8.3, "mean_absolute_difference_in_changes_between_members_as_percent_of_their_mean_size": null}, "rev-vdW-DF2 against r²SCAN+rVV10": {"on_each_member's_sign": {"agree": 2, "disagree": 0}, "on_each_pair's_order": {"agree": 0, "disagree": 0, "too_close_to_tell": 1}, "mean_difference": 0.05, "mean_absolute_difference_as_percent_of_the_mean_size": 9.3, "mean_absolute_difference_in_changes_between_members_as_percent_of_their_mean_size": null}, "RPBE against r²SCAN+rVV10": {"on_each_member's_sign": {"agree": 2, "disagree": 0}, "on_each_pair's_order": {"agree": 0, "disagree": 0, "too_close_to_tell": 1}, "mean_difference": 0.455, "mean_absolute_difference_as_percent_of_the_mean_size": 84.3, "mean_absolute_difference_in_changes_between_members_as_percent_of_their_mean_size": null}, "ωB97M-V on a cluster against r²SCAN+rVV10": {"on_each_member's_sign": {"agree": 2, "disagree": 0}, "on_each_pair's_order": {"agree": 0, "disagree": 0, "too_close_to_tell": 1}, "mean_difference": 0.05, "mean_absolute_difference_as_percent_of_the_mean_size": 9.3, "mean_absolute_difference_in_changes_between_members_as_percent_of_their_mean_size": null}}}, {"quantity": "the reaction energy, in eV", "methods_and_checks": ["Plane-wave PAW DFT on slabs in VASP 6.6.1, with no zero-point terms. A learned potential proposed the structures, r²SCAN+rVV10 converged them, and any other method is a single point on those. Where 17 saddles from the same search were set against experiments, mostly for small molecules on silicon and metals, r²SCAN+rVV10's energy from the gas was off by 0.38 eV on average (70% of their mean size), and too low in 16. Against seven measured activation energies of eliminations from silanes, halodisilanes and germanes in the gas, r²SCAN+rVV10 with zero-point terms was off by 0.18 eV on average (8%), and missed our mark on the changes between like reactions (0.28 eV off, or about 100% of their mean size). On those molecules ωB97M-V (7%) and CCSD(T) (5%) met our marks. The highest step of one atom's removal didn't predict the measured activation energies of eight whole etches of Si and SiO₂, and missed our mark. Three of those, all by halogens or their atoms, had a stage for which no path to a stable product was found, and the other five were off by 0.8 eV on average (about 80%). These checks, and any counts of repeated searches, are from calculations in our DFT code, another code. The quickest 26 of 28 steps that were searched afresh in both codes had the same sort of outcome, though in one a search found only a part of the path. Their r²SCAN+rVV10 barriers and other energies differed by a mean 0.018 eV (under 2%), and by at most 0.05 eV but for two reaction energies (0.13 and 0.28 eV), whose searches probably found different products. The other 2 weren't compared. RPBE has no dispersion term, so can put a state that dispersion binds, as it does a large adsorbed molecule, far too high. The methods' agreement is therefore also counted without it. A value “on a cluster” is a hybrid's on the slab, corrected to the named method on a cluster that is cut from it, and so isn't independent of that hybrid's."], "members": [{"member": "to *Ge (a back bond)", "note": "It's to the lowest product found. The path's own is +0.57 eV in r²SCAN+rVV10.", "r²SCAN+rVV10": 0.52, "HSE06-D3(BJ)": 0.67, "rev-vdW-DF2": 0.48, "RPBE": 0.69}, {"member": "to *GeH (a chain bond)", "r²SCAN+rVV10": 0.95, "HSE06-D3(BJ)": 1.05, "rev-vdW-DF2": 1.0, "RPBE": 1.47, "ωB97M-V on a cluster": 0.97}], "agreement": {"margin": 0.03, "all methods but RPBE and ωB97M-V on a cluster": {"on_each_member's_sign": {"agree": 2, "disagree": 0}, "on_each_pair's_order": {"agree": 1, "disagree": 0}}, "all methods": {"on_each_member's_sign": {"agree": 2, "disagree": 0}, "on_each_pair's_order": {"agree": 1, "disagree": 0}}, "HSE06-D3(BJ) against r²SCAN+rVV10": {"on_each_member's_sign": {"agree": 2, "disagree": 0}, "on_each_pair's_order": {"agree": 1, "disagree": 0}, "mean_difference": 0.125, "mean_absolute_difference_as_percent_of_the_mean_size": 17.0, "mean_absolute_difference_in_changes_between_members_as_percent_of_their_mean_size": 11.6}, "rev-vdW-DF2 against r²SCAN+rVV10": {"on_each_member's_sign": {"agree": 2, "disagree": 0}, "on_each_pair's_order": {"agree": 1, "disagree": 0}, "mean_difference": 0.005, "mean_absolute_difference_as_percent_of_the_mean_size": 6.1, "mean_absolute_difference_in_changes_between_members_as_percent_of_their_mean_size": 20.9}, "RPBE against r²SCAN+rVV10": {"on_each_member's_sign": {"agree": 2, "disagree": 0}, "on_each_pair's_order": {"agree": 1, "disagree": 0}, "mean_difference": 0.345, "mean_absolute_difference_as_percent_of_the_mean_size": 46.9, "mean_absolute_difference_in_changes_between_members_as_percent_of_their_mean_size": 81.4}}}]}